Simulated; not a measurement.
{"formula": "KPaN2", "space_group": "R-3m", "property": "Bader charges", "method": {"name": "r²SCAN, with Bader's analysis of the density", "program": "our DFT code", "known_error": "In our tests on over 100 crystals, our DFT code's and VASP's mean charges of an element differed by 0.01 e in the median, and by about 0.3 e at most, in perchlorates, where our DFT code's match a calculation with all the electrons."}, "notes": ["A Bader charge is not an oxidation state: in a salt it's usually smaller, and in an alloy it also counts how the atoms share the space.", "Our own script averages the atoms' charges, and gives any maximum of the density on a bond between two like atoms of a non-metal or metalloid to those atoms.", "The values leave out spin–orbit coupling.", "The remaining notes are on the crystal's structure and ground state.", "Few compounds of Pa have been made, so a missing competing phase is likelier than usual.", "The gap in r²SCAN is typically 20 to 30% too narrow, by our tests.", "With spin–orbit coupling a gap in r²SCAN is usually too narrow, so it needn't be nearer the real one than the gap without."], "structure": {"cell": {"a": 3.598, "c": 19.159}, "sites": [["K", "3a", 0, 0, 0], ["Pa", "3b", 0, 0, 0.5], ["N", "6c", 0, 0, 0.2204]], "relaxed_in": "r²SCAN", "starting_structure": "a calculated one from the Alexandria database"}, "values": {"mean_charges_e": {"K": 0.77, "Pa": 2.51, "N": -1.64}, "mean_basin_volumes_Å3": {"K": 20.1, "Pa": 17.6, "N": 16.9}}, "ground_state": {"method": "r²SCAN", "program": "our DFT code", "energy_above_hull_meV_per_atom": 0, "magnetic_order": "none"}, "run_times": {"this_property": ["Our DFT code, r²SCAN single point with Bader charges (4 atoms, 578 k-points): 13 s on 4 vCPUs (Intel Xeon)."]}}